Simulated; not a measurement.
{"formula": "MgCd2Se2S", "space_group": "Cmc2_1", "property": "Seebeck coefficient against doping and temperature", "of": {"carriers": "holes"}, "method": {"name": "Boltzmann equation at a constant relaxation time, on HSE06's bands with spin–orbit coupling, as our own script fitted them to its levels and r²SCAN's", "program": "The DFT code and BoltzTraP2 26.3.1", "known_error": "In our only tests with gaps over 1 eV in r²SCAN, on three oxides and TiCoSb, whose gaps reach 2.2 eV, it fell short of all 14 measured coefficients, typically by a third."}, "notes": ["BoltzTraP2 interpolated the bands from 103 k-points that symmetry leaves distinct, and misses further points near the edges by about 1 meV.", "Each mass is that of one parabolic band with as many holes and the same conductivity or Seebeck coefficient.", "The values without an axis are for grains of all orientations side by side.", "While one sign of carrier conducts, the coefficient depends on how the relaxation time changes with energy, and not on its length. The second set of values has scattering in proportion to the density of states, which in doped crystals missed measurements by more, nearly always falling short, and sometimes had the wrong sign.", "Doping only moves the Fermi level in the static crystal's bands, which is crude at 10²¹ per cm³. Phonon drag and polarons are left out, and whether the crystal can be so doped or so heated isn't calculated.", "The remaining notes are on the crystal's structure and ground state.", "The gap in r²SCAN+rVV10 is typically 20 to 30% too narrow, by our tests."], "caution": "Some of these results are doubtful; see the notes after them.", "structure": {"cell": {"a": 12.679, "b": 7.286, "c": 6.844}, "sites": [["Mg", "4a", 0, 0.153, 0], ["Cd", "8b", 0.1608, 0.3266, 0.4818], ["Se", "8b", 0.1607, 0.327, 0.869], ["S", "4a", 0, 0.1538, 0.3571]], "relaxed_in": "r²SCAN+rVV10", "starting_structure": "a calculated one from the Alexandria database"}, "values": {"net_doping_per_cm3": [1e+18, 1e+19, 1e+20, 1e+21], "seebeck_coefficient_microvolt_per_K": {"300 K": [545, 350, 175, 53], "600 K": [651, 453, 261, 104], "900 K": [713, 515, 319, 146]}, "seebeck_coefficient_with_scattering_by_density_of_states_microvolt_per_K": {"300 K": [443, 254, 113, 10], "600 K": [569, 373, 188, 41], "900 K": [633, 435, 242, 76]}, "seebeck_coefficient_by_axis_microvolt_per_K": {"a": {"300 K": [520, 327, 162, 40], "600 K": [631, 434, 243, 83], "900 K": [690, 492, 297, 124]}, "b": {"300 K": [550, 355, 177, 55], "600 K": [653, 455, 262, 100], "900 K": [708, 510, 314, 135]}, "c": {"300 K": [572, 375, 186, 61], "600 K": [669, 471, 277, 123], "900 K": [735, 537, 342, 170]}}, "conductivity_over_relaxation_time_1e18_per_ohm_m_s": {"300 K": [0.022, 0.22, 2.1, 17], "600 K": [0.02, 0.2, 1.9, 16], "900 K": [0.017, 0.17, 1.7, 14]}, "conductivity_over_relaxation_time_by_axis_1e18_per_ohm_m_s": {"a": {"300 K": [0.025, 0.25, 2.1, 15], "600 K": [0.019, 0.19, 1.8, 13], "900 K": [0.015, 0.15, 1.4, 11]}, "b": {"300 K": [0.023, 0.22, 2.2, 18], "600 K": [0.02, 0.2, 2.0, 17], "900 K": [0.017, 0.17, 1.7, 14]}, "c": {"300 K": [0.019, 0.19, 2.0, 19], "600 K": [0.02, 0.2, 2.0, 18], "900 K": [0.019, 0.19, 1.8, 17]}}, "fermi_level_below_the_valence_band_top_eV": {"300 K": [-0.09, -0.03, 0.05, 0.2], "600 K": [-0.25, -0.13, 0.0, 0.18], "900 K": [-0.44, -0.26, -0.08, 0.15]}, "conductivity_mass_in_electron_masses": {"300 K": [1.3, 1.3, 1.3, 1.6], "600 K": [1.4, 1.4, 1.5, 1.8], "900 K": [1.7, 1.7, 1.7, 2.0]}, "seebeck_mass_in_electron_masses": {"300 K": [1.5, 1.5, 1.7, 1.8], "600 K": [1.7, 1.7, 1.7, 1.9], "900 K": [1.8, 1.8, 1.8, 2.0]}, "highest_power_factor_over_relaxation_time_1e10_W_per_m_K2_s": {"300 K": 6.9, "600 K": 18, "900 K": 31}, "doping_at_that_power_factor_per_cm3": {"300 K": 2e+20, "600 K": 5e+20, "900 K": 1e+21}, "seebeck_coefficient_at_that_power_factor_microvolt_per_K": {"300 K": 131, "600 K": 141, "900 K": 146}, "gap_of_these_bands_eV": 2.37}, "ground_state": {"method": "r²SCAN+rVV10", "program": "dft", "energy_above_hull_meV_per_atom": 42, "magnetic_order": "none"}, "notes_on_the_results": {"notes": ["The bands are r²SCAN's, corrected by a fit to HSE06's own levels at 38 k-points. Near the edges the fit misses a point that is left out of it by about 1 meV, on average.", "The bands have a gap of 2.37 eV, against a gap of 1.94 eV in r²SCAN with spin–orbit coupling.", "Within 0.3 eV of their top, the valence bands have maxima at Γ (one valley) and at Γ (one valley, 0.03 eV lower).", "The highest power factor is sought among the dopings of 10¹⁷ to 10²¹ per cm³ that give the coefficient the carriers' own sign, and leave the Fermi level within 0.5 eV of the gap. At 900 K it is still rising at one of those limits."]}, "run_times": {"this_property": ["r²SCAN single point, 2 runs (12 atoms): 14 s (36 k-points) and 30 s (120 k-points) on 4 vCPUs (AMD EPYC).", "r²SCAN single point with band energies, 2 runs (12 atoms, 36 k-points): 13 s (bands at 4 k-points) and 38 s (bands at 55 k-points) on 4 vCPUs (AMD EPYC).", "r²SCAN+SOC single point with band energies, 5 runs (12 atoms, 36 k-points): from 17 s (bands at 4 k-points) to 58 s (bands at 58 k-points) on 16 vCPUs (AMD EPYC), summing to 2.7 min.", "Gaussian-process model of a hybrid's correction to the bands, 3 runs: 1 to 2 s each on 4 vCPUs (Intel Xeon), summing to 4 s.", "HSE06+SOC single point with band energies, 5 runs (12 atoms, 3×3×3 k-mesh, bands at 6 k-points, light settings): 2.3 to 3.3 min each on 32 vCPUs (AMD EPYC), summing to 15 min.", "BoltzTraP2, band interpolation and Boltzmann transport (12 atoms, 14 bands, 103 irreducible k-points): 8 s on 4 vCPUs (Intel Xeon).", "BoltzTraP2, band interpolation and search for valleys (12 atoms, 14 bands, 103 irreducible k-points): 6 s on 4 vCPUs (Intel Xeon).", "Together these used 8.6 vCPU-hours."]}}